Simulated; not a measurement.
{"material": "I4/mcm Hf₂Ge(211) on P4/nmm Ta₂Se(001)", "family": "joints between two conductors", "design": {"substrate": "Ta2Se", "film": "Hf2Ge", "fit": 1}, "method": "One abrupt interface between two stoichiometric slabs in vacuum, at 0 K, with the film strained to the substrate. Indices are on the axes of each space group's standard setting. Each crystal was relaxed beforehand in r²SCAN+rVV10 in VASP. The learned potential PET-MAD ranked its faces and endings, and with D3 chose the arrangement, and but for magnetic metals and some other magnets set the film's thinning and inner displacements and each slab's far face, which DFT holds as they are. r²SCAN+rVV10 in our DFT code (PAW, 480 eV, dipole correction) relaxed up to 6 Å on each side of the interface, and the same atoms of each slab alone, for up to three pairs of endings. The values are those of the pair with the highest work of separation less the cost of its two cuts, which is the potential's less what the bare slabs gain in DFT.", "check_against_measurements": {"summary": "The works were compared with published values for 30 pairs. The 6 pairs of solid elements, whose values rest on estimated surface energies, were 0.27 J/m² off (root mean square), but the 24 of a metal on a carbide, nitride or boride, mostly measured as liquid drops and then raised by 28% (the median by which the solid metals' calculated surface energies exceed their liquids' measured surface tensions), were 1.3 J/m² too high on average, and their differences hardly beat predicting none (1.15 against 1.26 J/m²). The work functions of 41 faces, nearly all of elements, were 0.31 eV off, and 0.11 eV too low on average. Works between other compounds, and the distance, are unchecked. About a fifth of the library was added after this comparison: most of its magnets, ordered alloys and semimetals, every crystal of over 24 atoms, and those with Pr, Nd or a noble gas.", "properties": {"work of separation": {"bar": "missed, with an error in a change of 1.18 J/m², against a bar of 0.45 and 1.44 for predicting no change", "least_change_taken_as_resolved": "1.45 J/m²"}, "contact potential": {"bar": "missed, with an error in a change of 0.41 eV, against a bar of 0.30 and 0.82 for predicting no change", "least_change_taken_as_resolved": "0.45 eV"}}}, "warnings": ["Nothing tests how far the two crystals would react in time, or whether this interface could be grown. Other faces, endings or oxygen contents can give very different values."], "substrate": {"formula": "Ta2Se", "space_group": "P4/nmm", "lattice_lengths_A": [3.366, 3.366, 9.98], "face": "(001)", "cells_in_the_ending": 1, "outer_planes_before_relaxing": "Se, Ta at 1.2 Å, Ta at 2.8 Å", "on_the_relaxed_bare_face": "each element's outermost atom lies at a depth of 0.0 Å for Se and 1.2 Å for Ta", "bare_work_function_eV": 3.74}, "film": {"formula": "Hf2Ge", "space_group": "I4/mcm", "lattice_lengths_A": [6.576, 6.576, 5.258], "face": "(211)", "cells_in_the_ending": 1, "outer_planes_before_relaxing": "HfGe, Hf₂ at 0.6 Å, HfGe at 1.2 Å, HfGe at 2.7 Å", "on_the_relaxed_bare_face": "each element's outermost atom lies at a depth of 0.0 Å for Ge and 0.5 Å for Hf", "note": "The lattice lengths are the unstrained crystal's, and the bare levels the strained film's.", "bare_work_function_eV": 4.28}, "fit": "2 cells of Hf₂Ge(211) on 8 of Ta₂Se(001), with [11-3] along [1-10], in 90.7 Å² and 156 atoms; the film is strained by +4.0% and −1.6% in the plane and −0.2% along its normal", "values": {"work_of_separation_J_per_m2": 1.03, "shortest_distance_across_A": 2.57, "contact_potential_eV": 0.54}, "standard_errors": {}, "definitions": {"work_of_separation_J_per_m2": "The energy to part the interface into two relaxed slabs, with the film still strained.", "shortest_distance_across_A": "The shortest distance between an atom of the substrate and one of the film.", "contact_potential_eV": "The film's work function less the substrate's, on the bare faces that join."}, "search": ["the learned potential PET-MAD, with D3's dispersion, relaxed 32 placings, and has a work of separation of 1.35 J/m² for this one", "Ta₂Se ends, before relaxing and in one cell of its face, in Se, Ta at 1.2 Å, Ta at 2.8 Å", "Hf₂Ge ends, before relaxing and in one cell of its face, in HfGe, Hf₂ at 0.6 Å, HfGe at 1.2 Å, HfGe at 2.7 Å"], "other_endings": [], "bonding": "shortest distance across 2.57 Å (Ge–Se, the film's atom first); contacts within 1.17 times their covalent radii and 0.7 Å of both atoms' shortest: Ge–Se 2.2 per nm² at 2.57–2.65 Å, Hf–Se 14.3 per nm² at 2.65–3.43 Å, Ge–Ta 1.1 per nm² at 3.16 Å, Hf–Ta 1.1 per nm² at 3.79 Å", "structure": {"cell_A": [[-6.733, 6.733, 0.0], [-3.366, -10.099, 0.0], [0.0, 0.0, 44.8]], "symbols": "Se Ta Ta Ta Ta Se Se Ta Ta Ta Ta Se Se Ta Ta Ta Ta Se Se Ta Ta Ta Ta Se Se Ta Ta Ta Ta Se Se Ta Ta Ta Ta Se Se Ta Ta Ta Ta Se Se Ta Ta Ta Ta Se Se Ta Ta Ta Ta Se Se Ta Ta Ta Ta Se Se Ta Ta Ta Ta Se Se Ta Ta Ta Ta Se Se Ta Ta Ta Ta Se Se Ta Ta Ta Ta Se Se Ta Ta Ta Ta Se Se Ta Ta Ta Ta Se Ge Hf Hf Hf Hf Ge Ge Hf Hf Hf Hf Ge Ge Hf Hf Hf Hf Ge Ge Hf Hf Hf Hf Ge Ge Hf Hf Hf Hf Ge Ge Hf Hf Hf Hf Ge Ge Hf Hf Hf Hf Ge Ge Hf Hf Hf Hf Ge Ge Hf Hf Hf Hf Ge Ge Hf Hf Hf Hf Ge", "substrate_atoms": 96, "positions_from_the_learned_potential_A": [[-6.74, -1.68, 7.13], [-5.05, -3.37, 8.33], [-6.73, -1.68, 9.94], [-5.05, -3.37, 11.46], [-6.73, -1.68, 13.08], [-5.05, -3.37, 14.3], [-6.73, -1.68, 17.07], [-5.05, -3.37, 18.29], [-6.73, -1.68, 19.91], [-5.06, -3.37, 21.35], [-6.74, -1.61, 23.0], [-5.09, -3.33, 24.04], [-6.74, 1.69, 7.13], [-5.05, -0.0, 8.33], [-6.73, 1.68, 9.94], [-5.05, -0.0, 11.46], [-6.73, 1.68, 13.08], [-5.05, -0.0, 14.3], [-6.73, 1.68, 17.07], [-5.05, -0.0, 18.29], [-6.73, 1.68, 19.91], [-5.05, 0.01, 21.44], [-6.72, 1.68, 23.14], [-5.06, -0.03, 24.38], [-6.74, 5.05, 7.13], [-5.05, 3.36, 8.33], [-6.73, 5.05, 9.94], [-5.05, 3.37, 11.46], [-6.73, 5.05, 13.08], [-5.05, 3.37, 14.3], [-6.73, 5.05, 17.07], [-5.05, 3.37, 18.29], [-6.73, 5.05, 19.91], [-5.06, 3.35, 21.44], [-6.69, 5.03, 23.19], [-4.93, 3.29, 24.29], [-3.37, -5.05, 7.13], [-8.42, -0.0, 8.33], [-3.37, -5.05, 9.94], [-8.42, -0.0, 11.46], [-3.37, -5.05, 13.08], [-8.42, -0.0, 14.3], [-3.37, -5.05, 17.07], [-8.42, -0.0, 18.29], [-3.37, -5.05, 19.91], [-8.42, 0.02, 21.44], [-3.38, -5.06, 23.01], [-8.51, 0.02, 24.32], [-3.37, -1.68, 7.13], [-1.69, -3.37, 8.33], [-3.37, -1.68, 9.94], [-1.68, -3.37, 11.46], [-3.37, -1.68, 13.08], [-1.68, -3.37, 14.3], [-3.37, -1.68, 17.07], [-1.68, -3.37, 18.29], [-3.37, -1.68, 19.91], [-1.66, -3.37, 21.43], [-3.37, -1.66, 22.99], [-1.71, -3.38, 24.2], [-3.37, 1.69, 7.13], [-1.69, -0.0, 8.33], [-3.37, 1.68, 9.94], [-1.68, 0.0, 11.46], [-3.37, 1.68, 13.08], [-1.68, 0.0, 14.3], [-3.37, 1.68, 17.07], [-1.68, 0.0, 18.29], [-3.37, 1.68, 19.91], [-1.66, -0.0, 21.44], [-3.33, 1.66, 23.07], [-1.72, -0.03, 24.28], [-6.74, -5.05, 7.13], [-5.05, -6.74, 8.33], [-6.73, -5.05, 9.94], [-5.05, -6.73, 11.46], [-6.73, -5.05, 13.08], [-5.05, -6.73, 14.3], [-6.73, -5.05, 17.07], [-5.05, -6.73, 18.29], [-6.73, -5.05, 19.91], [-5.05, -6.75, 21.45], [-6.75, -5.09, 23.05], [-5.07, -6.62, 24.42], [-3.37, -8.41, 7.13], [-8.42, -3.37, 8.33], [-3.37, -8.42, 9.94], [-8.42, -3.37, 11.46], [-3.37, -8.42, 13.08], [-8.42, -3.37, 14.3], [-3.37, -8.42, 17.07], [-8.42, -3.37, 18.29], [-3.37, -8.42, 19.91], [-8.44, -3.35, 21.42], [-3.39, -8.4, 23.09], [-8.31, -3.32, 24.2], [-8.3, -4.58, 37.67], [-7.03, -0.14, 37.19], [-5.22, 2.75, 36.95], [-5.86, -3.24, 36.84], [-9.07, -2.12, 36.51], [-7.97, 2.46, 36.5], [-5.98, 1.02, 34.98], [-8.26, -4.64, 34.8], [-6.45, -1.7, 34.48], [-8.67, 0.65, 34.33], [-5.2, -4.87, 34.03], [-9.13, -2.09, 33.73], [-7.19, -3.49, 32.47], [-6.09, 0.98, 32.24], [-2.59, -4.53, 31.94], [-4.83, -2.19, 31.73], [-8.07, -0.96, 31.43], [-5.28, -4.92, 31.19], [-4.99, 2.11, 29.89], [-7.27, -3.52, 29.67], [-5.43, -0.65, 29.33], [-7.67, 1.7, 29.19], [-4.23, -3.74, 29.0], [-8.14, -1.0, 28.67], [-6.18, -2.48, 27.28], [-5.02, 2.17, 27.06], [-6.62, -5.21, 26.65], [-8.95, -2.69, 26.68], [-6.93, 0.05, 26.44], [-4.14, -3.86, 26.35], [-3.25, -2.9, 37.67], [-1.98, 1.54, 37.19], [-3.54, -5.67, 36.95], [-0.81, -1.55, 36.84], [-4.02, -0.43, 36.51], [-6.29, -5.96, 36.5], [-4.29, -7.4, 34.98], [-3.21, -2.95, 34.8], [-1.4, -0.01, 34.48], [-3.62, 2.33, 34.33], [-6.89, 3.54, 34.03], [-4.08, -0.41, 33.73], [-2.14, -1.81, 32.47], [-4.41, -7.44, 32.24], [-4.27, 3.88, 31.94], [-6.51, 6.22, 31.73], [-3.02, 0.72, 31.43], [-6.96, 3.5, 31.19], [-3.33, -6.3, 29.87], [-2.23, -1.83, 29.72], [-3.77, -9.03, 29.37], [-6.03, -6.66, 29.11], [-5.88, 4.64, 28.91], [-3.11, 0.7, 28.66], [-1.15, -0.77, 27.41], [-3.32, -6.34, 27.05], [-1.53, -3.51, 26.86], [-3.82, -1.04, 26.63], [-1.95, 1.69, 26.4], [-6.09, 4.73, 26.17]], "relaxed_positions_A": [[-6.74, -1.68, 7.13], [-5.05, -3.37, 8.33], [-6.73, -1.68, 9.94], [-5.05, -3.37, 11.46], [-6.73, -1.68, 13.08], [-5.05, -3.37, 14.3], [-6.73, -1.68, 17.07], [-5.05, -3.37, 18.29], [-6.73, -1.68, 19.91], [-5.05, -3.37, 21.39], [-6.74, -1.6, 23.03], [-5.1, -3.3, 24.14], [-6.74, 1.69, 7.13], [-5.05, -0.0, 8.33], [-6.73, 1.68, 9.94], [-5.05, 0.0, 11.46], [-6.73, 1.68, 13.08], [-5.05, 0.0, 14.3], [-6.73, 1.68, 17.07], [-5.05, 0.0, 18.29], [-6.73, 1.68, 19.91], [-5.05, 0.01, 21.44], [-6.71, 1.69, 23.16], [-5.04, -0.0, 24.42], [-6.74, 5.05, 7.13], [-5.05, 3.36, 8.33], [-6.73, 5.05, 9.94], [-5.05, 3.37, 11.46], [-6.73, 5.05, 13.08], [-5.05, 3.37, 14.3], [-6.73, 5.05, 17.07], [-5.05, 3.37, 18.29], [-6.73, 5.05, 19.91], [-5.06, 3.36, 21.43], [-6.67, 5.05, 23.19], [-4.95, 3.31, 24.28], [-3.37, -5.05, 7.13], [-8.42, -0.0, 8.33], [-3.37, -5.05, 9.94], [-8.42, 0.0, 11.46], [-3.37, -5.05, 13.08], [-8.42, 0.0, 14.3], [-3.37, -5.05, 17.07], [-8.42, 0.0, 18.29], [-3.37, -5.05, 19.91], [-8.43, 0.02, 21.45], [-3.4, -5.05, 23.11], [-8.48, 0.02, 24.31], [-3.37, -1.68, 7.13], [-1.69, -3.37, 8.33], [-3.37, -1.68, 9.94], [-1.68, -3.37, 11.46], [-3.37, -1.68, 13.08], [-1.68, -3.37, 14.3], [-3.37, -1.68, 17.07], [-1.68, -3.37, 18.29], [-3.37, -1.68, 19.91], [-1.67, -3.36, 21.43], [-3.39, -1.67, 23.05], [-1.7, -3.36, 24.23], [-3.37, 1.69, 7.13], [-1.69, -0.0, 8.33], [-3.37, 1.68, 9.94], [-1.68, 0.0, 11.46], [-3.37, 1.68, 13.08], [-1.68, 0.0, 14.3], [-3.37, 1.68, 17.07], [-1.68, 0.0, 18.29], [-3.37, 1.68, 19.91], [-1.67, 0.01, 21.45], [-3.33, 1.67, 23.09], [-1.71, -0.04, 24.29], [-6.74, -5.05, 7.13], [-5.05, -6.74, 8.33], [-6.73, -5.05, 9.94], [-5.05, -6.73, 11.46], [-6.73, -5.05, 13.08], [-5.05, -6.73, 14.3], [-6.73, -5.05, 17.07], [-5.05, -6.73, 18.29], [-6.73, -5.05, 19.91], [-5.03, -6.74, 21.45], [-6.71, -5.09, 23.07], [-5.11, -6.64, 24.47], [-3.37, -8.41, 7.13], [-8.42, -3.37, 8.33], [-3.37, -8.42, 9.94], [-8.42, -3.37, 11.46], [-3.37, -8.42, 13.08], [-8.42, -3.37, 14.3], [-3.37, -8.42, 17.07], [-8.42, -3.37, 18.29], [-3.37, -8.42, 19.91], [-8.43, -3.36, 21.43], [-3.39, -8.4, 23.17], [-8.31, -3.33, 24.22], [-8.33, -4.7, 37.78], [-7.07, -0.27, 37.3], [-5.25, 2.63, 37.05], [-5.89, -3.36, 36.94], [-9.11, -2.24, 36.62], [-8.01, 2.34, 36.61], [-6.01, 0.9, 35.09], [-8.3, -4.76, 34.9], [-6.49, -1.82, 34.59], [-8.7, 0.53, 34.43], [-5.24, -4.99, 34.14], [-9.17, -2.21, 33.83], [-7.22, -3.61, 32.57], [-6.13, 0.85, 32.34], [-2.62, -4.66, 32.04], [-4.86, -2.31, 31.83], [-8.1, -1.08, 31.53], [-5.32, -5.04, 31.29], [-5.04, 1.98, 29.99], [-7.31, -3.64, 29.77], [-5.48, -0.75, 29.44], [-7.72, 1.58, 29.27], [-4.26, -3.9, 29.06], [-8.15, -1.14, 28.75], [-6.22, -2.58, 27.4], [-5.06, 2.03, 27.16], [-6.66, -5.27, 26.85], [-9.01, -2.81, 26.74], [-6.99, -0.03, 26.5], [-4.13, -4.05, 26.4], [-3.28, -3.02, 37.78], [-2.02, 1.42, 37.3], [-3.57, -5.79, 37.05], [-0.84, -1.67, 36.94], [-4.06, -0.55, 36.62], [-6.33, -6.08, 36.61], [-4.33, -7.52, 35.09], [-3.25, -3.07, 34.9], [-1.44, -0.14, 34.59], [-3.66, 2.21, 34.43], [-6.92, 3.42, 34.14], [-4.12, -0.53, 33.83], [-2.18, -1.93, 32.57], [-4.44, -7.56, 32.34], [-4.31, 3.76, 32.04], [-6.55, 6.1, 31.83], [-3.06, 0.6, 31.53], [-7.0, 3.38, 31.29], [-3.36, -6.43, 30.0], [-2.27, -1.96, 29.8], [-3.82, -9.14, 29.47], [-6.06, -6.81, 29.24], [-5.92, 4.51, 28.99], [-3.14, 0.57, 28.74], [-1.21, -0.87, 27.5], [-3.36, -6.5, 27.21], [-1.58, -3.56, 26.94], [-3.9, -1.14, 26.69], [-2.01, 1.62, 26.46], [-6.09, 4.64, 26.26]], "largest_force_eV_per_A": 0.077}, "run_times": ["structure search with the learned potential PET-MAD and D3 (156 atoms): 239 s on 16 vCPUs (AMD EPYC).", "r²SCAN+rVV10 relaxation of a slab in our DFT code, 3 runs (60 to 156 atoms): 51 to 1,365 s each on 16 vCPUs (AMD EPYC).", "r²SCAN+rVV10 single point of a slab in our DFT code (156 atoms): 425 s on 60 vCPUs (Intel Xeon).", "r²SCAN+rVV10 single point of a slab in our DFT code, 2 runs (60 to 96 atoms): 58 to 116 s each on 16 vCPUs (AMD EPYC)."]}